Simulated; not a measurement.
{"formula": "Si2(CN2)N2", "space_group": "Aea2", "property": "point defect", "of": {"defect": "interstitial W"}, "method": {"name": "HSE06 supercell at one k-point, with the atoms relaxed from where r²SCAN left them after a search in PBEsol, and corrected for its size, with r²SCAN's changes of energy in a larger supercell of 168 atoms", "program": "VASP 6.6.1, with our DFT code for the band gap and the permittivities, and pydefect 0.10.1 for the correction", "known_error": "Twelve levels of V to Ni in five semiconductors, none an oxide or halide, lay 0.2 eV too near the valence band on average and up to 0.75; those tests had no larger supercell, no relaxation in the hybrid and no 4d or 5d guest. This method failed a later check on impurities of many sorts, though it would have passed without the cases in Ge. It missed 11 of 52 measured levels, and we allowed at most a fifth. With each missed one put at a band edge, it was off by 17% of the gap on average, and a guess of mid-gap by 24%. That leaves out 54 more, which it hadn't settled or hadn't been run for. Of the 33 in hosts other than Ge it missed 2, and was off by 9%, against that guess's 24%."}, "notes": ["Charges from +6 to −4 were calculated, in a supercell of 84 atoms whose images lie 10.9 Å apart. There, at one mean-value k-point, away from Γ, VASP relaxed 63 defect structures with PBEsol, and then, with r²SCAN, the best at each charge that the defect held. A relaxation stops, often at its first step in the second functional, once it is predicted to gain under 4 meV more in the first or 8 meV in the second, and that gain is counted. One that runs out of steps may have up to 50 meV left. The size correction (after Kumagai and Oba) uses a static permittivity of 4.9 to 8.8 by axis.", "Where W has a partly filled d or f shell, its levels are less sure, since its starting structures and spins come from semilocal functionals, and a hybrid too can misplace such a shell.", "Each charge's spin was chosen at a k-point that splits degenerate levels, and in PBEsol unless another came close there, so a higher one may be the true one. Only its likeliest places were calculated, so a lower one may have been missed. Only the nearest neighbours are listed, so longer bonds may be left out.", "Spin–orbit coupling is left out, though it is strong in the 5d shell of W, so any level or spin that involves that shell is less sure.", "The remaining notes are on the crystal's structure and ground state.", "The gap in r²SCAN is typically 20 to 30% too narrow, by our tests."], "caution": "Some of these results are doubtful; see the notes after them.", "values": {"host_band_gap_eV": 5.79, "stable_charges": [3, 2, 1, 0, -1, -3], "transition_levels": [{"charges": "+3/+2", "above_valence_band_eV": 0.38, "below_conduction_band_eV": 5.41}, {"charges": "+2/+1", "above_valence_band_eV": 1.01, "below_conduction_band_eV": 4.78}, {"charges": "+1/0", "above_valence_band_eV": 1.93, "below_conduction_band_eV": 3.86}, {"charges": "0/-1", "above_valence_band_eV": 4.04, "below_conduction_band_eV": 1.75}, {"charges": "-1/-3", "above_valence_band_eV": 5.1, "below_conduction_band_eV": 0.69}], "capture_of_a_carrier": {"charge_before": 1, "captures": "electron", "zero_phonon_line_eV": 3.86, "relaxation_energy_eV": 1.32, "mean_phonon_energy_meV": 63, "huang_rhys_factor": 21.1, "classical_barrier_to_nonradiative_capture_eV": 1.22, "emission_peak_if_radiative_eV": 2.54, "emission_width_at_300_K_eV": 0.74}}, "structure": {"cell": {"a": 5.469, "b": 13.925, "c": 4.85}, "sites": [["Si", "8b", 0.0971, 0.2023, 0], ["C", "4a", 0, 0, 0.0489], ["N", "8b", 0.0286, 0.0856, 0.0551], ["N", "8b", 0.1257, 0.2281, 0.6543]], "relaxed_in": "r²SCAN", "starting_structure": "a calculated one from the Materials Project"}, "ground_state": {"method": "r²SCAN", "program": "our DFT code", "energy_above_hull_meV_per_atom": 85, "magnetic_order": "none"}, "notes_on_the_results": {"notes": ["VASP then relaxed the perfect cell and eleven of the defect's structures in HSE06, on the same lattice. The perfect cell's atoms moved by up to 0.02 Å, which gained 0.03 eV, and the defect's structures were given the same moves beforehand. The valence-band top is the perfect cell's highest level, moved by r²SCAN's step from its k-point to the true top. The gap of 5.79 eV is HSE06's by our DFT code on r²SCAN's structure, plus the 0.02 eV by which relaxing widened it at the cell's k-point.", "With r²SCAN, VASP also relaxed the states that are stable or nearly so in a larger supercell, of 168 atoms whose images lie 13.9 Å apart, and corrected them likewise. That changed their energies by +0.06 eV at +4, −0.10 eV at +3, −0.09 eV at +2, −0.06 eV at +1, −0.03 eV at 0, −0.05 eV at −1, −0.09 eV at −2 and −0.12 eV at −3. HSE06 wasn't run in that cell, and its energies at those charges are given the same changes.", "As the Fermi level rises through the gap, the defect's charge goes from +3 to +2, then +1, then 0, then −1, then −3. (+3/+2) lies 0.38 eV above the valence-band top and 5.41 eV below the conduction-band bottom. (+2/+1) lies 1.01 eV above the valence-band top and 4.78 eV below the conduction-band bottom. (+1/0) lies 1.93 eV above the valence-band top and 3.86 eV below the conduction-band bottom. (0/−1) lies 4.04 eV above the valence-band top and 1.75 eV below the conduction-band bottom. (−1/−3) lies 5.10 eV above the valence-band top and 0.69 eV below the conduction-band bottom. It takes more than one electron at once (negative U), and there the charge −2 lies 0.12 eV higher.", "Counting from the valence-band top, the study from r²SCAN's energies, in HSE06's gap of 5.77 eV on r²SCAN's structure, has (+3/+2) at 0.35 eV; (+2/+1) at 1.09 eV; (+1/0) at 1.92 eV; (0/−1) at 4.06 eV; (−1/−3) at 5.02 eV.", "At a charge of +3, with one unpaired electron and 87% of the atoms' spin on one W, it has 5 N at 2.01 to 2.18 Å and 1 C at 2.15 Å. At a charge of +2, it has 5 N at 2.01 to 2.24 Å and 2 C at 2.10 to 2.19 Å. At a charge of +1, with one unpaired electron and 82% of the atoms' spin on one W, it has 5 N at 2.00 to 2.40 Å and 2 C at 2.07 Å. At a charge of 0, it has 5 N at 2.02 to 2.45 Å and 3 C at 2.07 to 2.12 Å. At a charge of −1, with one unpaired electron and 76% of the atoms' spin on one W, it has 3 C at 2.08 to 2.13 Å and 5 N at 2.14 to 2.37 Å.", "At a charge of −2 it can rearrange, but the best such structure that was found misses being stable by 0.12 eV where it comes nearest: it has 4 C at 2.11 to 2.17 Å, 5 N at 2.20 to 2.36 Å and 2 Si at 2.89 to 2.92 Å, and 2 C atoms have moved 0.8 Å towards it.", "The defect's own relaxation in HSE06 gained 0.07 eV at +6, 0.10 eV at +5, 0.03 eV at +4, 0.03 eV at +3, 0.06 eV at +2, 0.04 eV at +1, 0.04 eV at 0, 0.03 eV at −1, 0.04 eV at −2, 0.03 eV at −3 and 0.03 eV at −4.", "At a charge of +1 the defect can capture an electron from the conduction-band bottom, which frees 3.86 eV. The atoms then move, by 3.4 amu^½ Å in mass-weighted distance, and give 1.32 eV to phonons, so the emission peaks at 2.54 eV. Of that relaxation, 0.26 eV is the correction for the cell's size, mostly for the ions' polarisation beyond it. The motion and its forces are only those within the cell. By the forces that set off that motion, the phonons' mean energy is 63 meV, and so the Huang–Rhys factor is 21. That makes the band 0.68 eV wide at half its height in the cold, and 0.74 eV at 300 K. The two states' parabolas cross 1.2 eV up, which is the classical barrier to capture without light. Any error in HSE06's gap passes into these energies. Stiff modes rule the phonons' mean energy, so the Huang–Rhys factor is a lower bound. This isn't the light of a transition within W's own d or f shells, which wasn't calculated. In our one test, HSE06 put the emission of C in GaN 0.6 eV too low.", "In the study in r²SCAN, the last hole at a charge of +3 is bound hardly more deeply, if at all, than one that traps itself in the perfect crystal, which gains 0.30 eV with its self-interaction avoided. So it may belong or pass to the host, and that charge may not be stable. In the study in r²SCAN, the last electron at a charge of −3 is bound hardly more deeply, if at all, than one that traps itself in the perfect crystal, which gains 1.38 eV with its self-interaction avoided. So it may belong or pass to the host, and that charge may not be stable. HSE06 often makes so wide a gap too narrow, by a few tenths of an eV or, in the widest, by over 2 eV, so levels may lie further from one edge or both than is given, and one just inside the true gap may be missed.", "The functionals r²SCAN, HSE06 and DD-RSH-CAM agree that this defect can turn positive (a donor level) or negative (an acceptor level), but not on its charges: in r²SCAN and HSE06 it is stable at a charge of +3, +2, +1, 0, −1 and −3; in DD-RSH-CAM at +4, +3, +2, +1, 0, −1 and −3. A level counts here however deep it is, and needn't dope the crystal. Further charges may be stable in r²SCAN. Of the levels that can be compared, (+3/+2) differs most: r²SCAN, HSE06 and DD-RSH-CAM put it 6%, 7% and 20% of the way up their gaps, and differ by 14% of the gap. These results aren't independent: each hybrid starts from r²SCAN's structures and spins and tries no other charge, and r²SCAN takes HSE06's band edges.", "Across a series of dopants between the atoms in this crystal, r²SCAN and HSE06 agree on the trend of the levels that both give as values. Among 5 dopants, 22 pairs of those levels have the same charges and lie at least 5% of the gap apart in some functional, and both put 22 of these pairs in the same order. That leaves out any level that one of them doesn't settle, on which they may agree less. DD-RSH-CAM has too few of those levels to be compared."]}, "run_times": {"this_property": ["Our DFT code, r²SCAN single point (14 atoms, 75 k-points): 8 s on 4 vCPUs (AMD EPYC).", "Our DFT code, HSE06 single point with band energies (14 atoms, 36 k-points, bands at 5 k-points): 26 s on 16 vCPUs (AMD EPYC).", "Our DFT code, r²SCAN single point with band energies (14 atoms, 144 k-points, bands at 4 k-points): 12 s on 4 vCPUs (AMD EPYC).", "Our DFT code, r²SCAN DFPT Γ-point phonons, permittivity and Born charges with their ground state (14 atoms, 75 k-points, further k-points of its own for the field's response): 12 s on 16 vCPUs (AMD EPYC).", "pydefect, finite-size charge corrections, 84 runs: 1 to 4 s each on 4 vCPUs, summing to 3.5 min.", "Its runs, timed or not, include those on the perfect crystal, and the semilocal search for the defect's structures."]}}